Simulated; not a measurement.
{"property": "core-level binding energies and their shifts (XPS)", "surface": "hydroxylated hexagonal La₂O₃(0001), with 10.0 OH per nm²", "species": "What this step leaves on the surface.", "step": "Co-reactant's ligand exchange, on hydroxylated hexagonal La₂O₃(0001), with 10.0 OH per nm²: first ZrCp(NMe₂)₃ binds at O–H and loses NMe₂ as HNMe₂; and in this step H₂O replaces the grafted group's NMe₂ with OH, releasing HNMe₂", "equation": "O–Zr(C₅H₅)(NMe₂)₂* + H₂O → O–Zr(C₅H₅)(NMe₂)(OH)* + HNMe₂", "notation": "A star marks what is bound to the surface. The atoms before a grafted atom count the surface's hydrogens that its ligands have taken, and it may be bonded to more. Cp is cyclopentadienyl and NMe₂ is dimethylamido.", "molecules": ["ZrCp(NMe₂)₃, (cyclopentadienyl)tris(dimethylamido)zirconium", "H₂O, water", "HNMe₂, dimethylamine"], "structure_from": "r²SCAN+rVV10 in our DFT code relaxed it, after a search with a learned potential. In that functional the step's energy is -0.95 eV, where a negative one is downhill. That doesn't show that the step occurs, and the product may have lower forms.", "series": ["Core levels after a step on several surfaces: first ZrCp(NMe₂)₃ binds at X–H and loses NMe₂ as HNMe₂; and in this step H₂O replaces the grafted group's NMe₂ with OH, releasing HNMe₂, changing the surface", "Core levels after a step on hydroxylated hexagonal La₂O₃(0001), with 10.0 OH per nm²: first M(C₅H₅)(NMe₂)₃ binds at O–H and loses NMe₂ as HNMe₂; and in this step H₂O replaces the grafted group's NMe₂ with OH, releasing HNMe₂, changing the central atom M", "Core levels after a step on hydroxylated hexagonal La₂O₃(0001), with 10.0 OH per nm²: first a precursor of Zr binds at O–H and loses NMe₂ as HNMe₂; and in this step H₂O replaces the grafted group's NMe₂ with OH, releasing HNMe₂, changing the rest of the precursor"], "slab": "The slab was cut from the bulk crystal, with 2 layers of five planes, of which the lowest is held. Water was split on it, at places that were sought with the learned potential PET-MAD and ranked in r²SCAN+rVV10. Its top layer is an oxyhydroxide, with one OH in twelve buried. Its back is bare and relaxed. Here its cell has 61 O, 36 La, 23 H, Zr, 7 C and N in all, on 1.20 nm², which makes 0.83 of the added species per nm². The ending has many forms. This is the lowest that a search found in this cell, and an adsorbate may bring about a lower one. The clean face is metastable, as a rearranged form of a slab of 108 atoms lies about 0.2 eV lower in r²SCAN+rVV10.", "definition": "A binding energy is the energy that takes one electron out of that atom's core shell, with the other electrons relaxed and the nuclei held, as in the main line of an X-ray photoelectron spectrum (XPS). It counts from the clean face's vacuum level, with the substrate's own lines held where they are on the clean face, as spectra are aligned in practice. A measured spectrum counts from the sample's Fermi level, and so lies several eV lower, so it's the distances between the lines here, the substrate's included, that compare with one. A shift is this line less the other, so that a positive one is a higher binding energy. Its initial-state part is the change in the depth of the shell's Kohn–Sham level without a hole, and its final-state part is the rest, which is negative where the hole is better screened. Satellites, multiplets and vibrations are left out.", "method": "Plane-wave PAW DFT in VASP 6.6.1, in r²SCAN, HSE06 and PBEsol, all on that one structure, with a cutoff of 450 eV, real-space projectors, Gaussian smearing of 0.05 eV, the Γ point, and the Coulomb kernel cut off across the vacuum. The PAW files are O, La, H, Zr_sv, C and N_GW. Each energy is the difference of two self-consistent total energies, with and without the hole (ΔSCF). The hole is spherical and has no spin, and the rest of the core is frozen. The runs have no spin. The electron leaves the slab. Our own classical correction turns the thin slab, with a hole in every cell, into a thick solid with one hole. It treats the hole as a charge in a layered dielectric (after Komsa and Pasquarello, Phys. Rev. Lett. 110, 095505, 2013), whose permittivity is the slab's own answer to a field in r²SCAN. With a hole the bands' fillings are held, with few or no empty bands, so VASP's warnings of too few bands and of their order are expected. The energy is minimised until a step gains under 3 meV, or for at most 16 steps (twice, if those still gain over 30), in PBEsol from the ground state's orbitals, and then in each other functional from the last one's. That aims at the state which grows out of the ground state, though where the hole pulls an empty level down, electrons can drift into it. Charges are Bader's, from critic2, and count the hole's own. They're only a rough guide to a shift, since a hole makes its atom's basin swell, and the border between two atoms of one element moves easily. So a species' gain of Bader electrons overstates what the hole draws from the slab, most of all where its atom is bonded to the surface. A bond here is a distance within about 0.4 Å of the sum of two covalent radii.", "scale": "The calculation gives only differences, so each functional is made to match one measured line of each element, which no shift depends on: Zr 3d5/2 at 178.8 eV from the Fermi level in zirconium (as given by the X-Ray Data Booklet), with HSE06 made to match r²SCAN on ZrCl4 gas instead; O 1s at 539.9 eV in H2O gas (as given by Ozaki et al., 2016); N 1s at 405.52 eV in NH3 gas (as given by Jana and Herbert, 2023); C 1s at 290.84 eV in CH4 gas (as given by Wang and Chong, 2025). ", "known_errors": "Our lab check was on OH, water and small molecules on oxides, half of them on TiO₂. r²SCAN missed 14 measured shifts between two lines of one element in one sample by 0.30 eV on average, or 11% of their mean size (HSE06 by 0.31 eV and PBEsol by 0.29 eV), and by 1.1 at most, and had the right sign in 14 of the 14 of 0.2 eV or more. It missed 4 distances between lines of unlike elements by 0.34 eV on average, or 0.16% (HSE06 by 0.26 eV and PBEsol by 0.53 eV), and by 0.5 at most. That met our own marks. It had no case like this one, with such a species on this sort of substrate, so these values' errors may be larger. A transition metal's own line in a compound is less sure: r²SCAN missed 6 measured shifts of Ti, Cr, Fe and Co between gases by 0.45 eV on average, or 18% (HSE06 by 0.30 eV). The scale of Zr is set in a metallic crystal, and carries over to other materials less well. On such scales r²SCAN's binding energies of gases were off from measurements by -0.1 to +0.1 eV for Sn, -1.2 to -0.3 eV for Ti, -1.1 to -0.3 eV for Cr, +0.3 to +0.4 eV for Fe and +0.2 to +0.9 eV for Co (at most 0.3%), and no other element was tested. A distance between such a line and another element's has that error too, and shifts between like compounds should be surer. On the molecules by which we chose the PAW files, r²SCAN's shifts differed on average from those of all-electron PySCF, whose whole core relaxes, by 0.05 eV for Zr (2%; 4 molecules; 0.05 eV in the final-state part alone), 0.03 eV for O (2%; 8 molecules; 0.05 eV in the final-state part alone), 0.04 eV for N (1%; 8 molecules; 0.02 eV in the final-state part alone) and 0.05 eV for C (1%; 10 molecules; 0.03 eV in the final-state part alone). In tests on a few insulators and semiconductors, a line moved by 0.03 eV on average and 0.16 at most with the holes twice as far apart, at the same coverage (21 holes, in PBEsol); by 0.03 eV on average and 0.10 at most with a thicker slab (9 holes, in PBEsol); by 0.01 eV on average and 0.08 at most with a finer k-mesh (15 holes, in PBEsol); by 0.03 eV on average and 0.13 at most with a cutoff of 600 eV and exact projectors (9 holes, in r²SCAN). Between our thin slabs of one compound, the distance of the substrate's own lines from each other varies by up to about 0.4 eV (0.7 in SrTiO₃). No shift of a surface species from a free molecule was checked against measurements, and such a one also has the error of the face's vacuum level. The lines are for this coverage, and include the field of the species in the other cells. In three PBEsol tests outside metals, a quarter of the coverage moved a line by 0.14 to 0.37 eV, or 14 to 27% of the species' change to the vacuum level. A line also depends on its structure: bonds 0.02 Å shorter moved one molecule's Hf 4f by 0.22 eV.", "not_calculated": "La's line, which charge transfer splits in two.", "substrate": {"about": "Its own lines are of a hole on one atom near the clean slab's middle, which is only 6 Å under its outermost atoms, moved by their initial-state shifts to the mean of that element's atoms there.", "doubt": "The energy of the hole in O was slow to settle, so such a line, and the shifts from it, are less sure.", "binding_energy_eV": {"O 1s": {"r²SCAN": 532.08, "HSE06": 532.0, "PBEsol": 532.34}}, "standard_deviation_of_those_atoms'_levels_in_r²SCAN_eV": {"O": 0.11}, "electronic_permittivity_in_the_slab's_middle_in_r²SCAN": 4.2, "change_of_the_vacuum_level_from_the_clean_face's_in_r²SCAN_eV": 0.77}, "lines": [{"line": "Zr 3d5/2", "atom": "Zr1", "which_is": "Zr in C7H12NOZr, bonded to O, N and 5 C, and to 3 O of the surface", "atoms_like_it_with_itself": 1, "bond_lengths_ang": {"O": [2.13], "N": [2.25], "C": [2.65, 2.65, 2.66, 2.67, 2.67], "surface O": [1.98, 2.21, 2.32]}, "height_over_the_clean_face's_outermost_heavy_atom_ang": 1.3, "doubt": "Its energy was slow to settle, as La₂O₃'s is without a hole too, and so is a little less sure.", "binding_energy_eV": {"r²SCAN": 184.7, "HSE06": 184.64, "PBEsol": 184.38}, "shifts": [{"from": "free ZrCp(NMe2)3's Zr bonded to 3 N and 5 C", "eV": {"r²SCAN": -0.76, "HSE06": -0.75, "PBEsol": -0.81}, "initial-state_part_in_r²SCAN_eV": -0.11, "final-state_part_in_r²SCAN_eV": -0.65}], "in_r²SCAN": {"bader_charge_without_and_with_the_hole_e": [2.51, 2.46], "species'_gain_of_bader_electrons_with_the_hole": 0.41, "correction_for_the_hole's_images_already_included_eV": 3.36}}, {"line": "O 1s", "atom": "O2", "which_is": "O in C7H12NOZr, bonded to H and Zr", "atoms_like_it_with_itself": 1, "bond_lengths_ang": {"H": [0.96], "Zr": [2.13]}, "hydrogen_bonds": ["accepted from O, 1.97 Å from the H", "accepted from O, 2.08 Å from the H"], "height_over_the_clean_face's_outermost_heavy_atom_ang": 1.4, "doubt": "Its energy was slow to settle, as La₂O₃'s is without a hole too, and so is a little less sure.", "binding_energy_eV": {"r²SCAN": 534.57, "HSE06": 534.5, "PBEsol": 534.62}, "shifts": [{"from": "the substrate's own line", "eV": {"r²SCAN": 2.49, "HSE06": 2.49, "PBEsol": 2.28}, "initial-state_part_in_r²SCAN_eV": 1.12, "final-state_part_in_r²SCAN_eV": 1.37}, {"from": "free H2O's O bonded to 2 H", "eV": {"r²SCAN": -5.33, "HSE06": -5.4, "PBEsol": -5.28}, "initial-state_part_in_r²SCAN_eV": -2.0, "final-state_part_in_r²SCAN_eV": -3.33}], "in_r²SCAN": {"bader_charge_without_and_with_the_hole_e": [-1.29, -0.84], "species'_gain_of_bader_electrons_with_the_hole": 0.18, "correction_for_the_hole's_images_already_included_eV": 3.34}}, {"line": "N 1s", "atom": "N3", "which_is": "N in C7H12NOZr, bonded to 2 C and Zr", "atoms_like_it_with_itself": 1, "bond_lengths_ang": {"C": [1.44, 1.45], "Zr": [2.25]}, "hydrogen_bonds": ["accepted from O, 1.83 Å from the H"], "height_over_the_clean_face's_outermost_heavy_atom_ang": 1.7, "doubt": "Its energy was slow to settle, as La₂O₃'s is without a hole too, and so is a little less sure.", "binding_energy_eV": {"r²SCAN": 400.91, "HSE06": 400.93, "PBEsol": 401.07}, "shifts": [{"from": "free ZrCp(NMe2)3's N bonded to 2 C and Zr (the mean of 3 such atoms, at 402.79 eV in r²SCAN, which lie from 402.59 to 402.92)", "eV": {"r²SCAN": -1.89, "HSE06": -1.88, "PBEsol": -1.92}, "initial-state_part_in_r²SCAN_eV": -1.18, "final-state_part_in_r²SCAN_eV": -0.71}], "in_r²SCAN": {"bader_charge_without_and_with_the_hole_e": [-1.27, -1.21], "species'_gain_of_bader_electrons_with_the_hole": 0.18, "correction_for_the_hole's_images_already_included_eV": 3.39}}, {"line": "C 1s", "atom": "C4", "which_is": "C in C7H12NOZr, bonded to 3 H and N", "atoms_like_it_with_itself": 2, "bond_lengths_ang": {"H": [1.1, 1.11, 1.11], "N": [1.45]}, "height_over_the_clean_face's_outermost_heavy_atom_ang": 2.2, "doubt": "Its energy was slow to settle, as La₂O₃'s is without a hole too, and so is a little less sure.", "binding_energy_eV": {"r²SCAN": 289.18, "HSE06": 289.18, "PBEsol": 289.11}, "shifts": [{"from": "free ZrCp(NMe2)3's C bonded to 3 H and N", "eV": {"r²SCAN": -1.63, "HSE06": -1.62, "PBEsol": -1.69}, "initial-state_part_in_r²SCAN_eV": -0.71, "final-state_part_in_r²SCAN_eV": -0.92}], "in_r²SCAN": {"bader_charge_without_and_with_the_hole_e": [0.37, -0.76], "species'_gain_of_bader_electrons_with_the_hole": 0.13, "correction_for_the_hole's_images_already_included_eV": 3.43}}, {"line": "C 1s", "atom": "C5", "which_is": "C in C7H12NOZr, bonded to H, 2 C and Zr", "atoms_like_it_with_itself": 5, "bond_lengths_ang": {"H": [1.08], "C": [1.41, 1.41], "Zr": [2.67]}, "height_over_the_clean_face's_outermost_heavy_atom_ang": 3.8, "doubt": "Its energy was slow to settle, as La₂O₃'s is without a hole too, and so is a little less sure.", "binding_energy_eV": {"r²SCAN": 288.12, "HSE06": 288.21, "PBEsol": 288.18}, "shifts": [{"from": "free ZrCp(NMe2)3's C bonded to H, 2 C and Zr", "eV": {"r²SCAN": -1.71, "HSE06": -1.74, "PBEsol": -1.72}, "initial-state_part_in_r²SCAN_eV": -0.92, "final-state_part_in_r²SCAN_eV": -0.79}], "in_r²SCAN": {"bader_charge_without_and_with_the_hole_e": [-0.15, -1.27], "species'_gain_of_bader_electrons_with_the_hole": 0.19, "range_of_the_like_atoms'_initial-state_shifts_from_this_one_eV": [-0.04, 0.04], "correction_for_the_hole's_images_already_included_eV": 3.56}}, {"line": "O 1s", "atom": "O6", "which_is": "surface O bonded to H and 2 La, and to Zr of the species", "atoms_like_it_with_itself": 2, "bond_lengths_ang": {"H": [0.96], "La": [2.59, 2.8], "species Zr": [2.32]}, "height_over_the_clean_face's_outermost_heavy_atom_ang": 0.0, "doubt": "Its energy was slow to settle, as La₂O₃'s is without a hole too, and so is a little less sure.", "binding_energy_eV": {"r²SCAN": 534.47, "HSE06": 534.42, "PBEsol": 534.46}, "shifts": [{"from": "the substrate's own line", "eV": {"r²SCAN": 2.39, "HSE06": 2.42, "PBEsol": 2.12}, "initial-state_part_in_r²SCAN_eV": 1.14, "final-state_part_in_r²SCAN_eV": 1.25}], "in_r²SCAN": {"bader_charge_without_and_with_the_hole_e": [-1.36, -0.84], "range_of_the_like_atoms'_initial-state_shifts_from_this_one_eV": [0.0, 0.35], "correction_for_the_hole's_images_already_included_eV": 3.2}}, {"line": "O 1s", "atom": "O7", "which_is": "surface O bonded to 3 La, and to Zr of the species", "atoms_like_it_with_itself": 1, "bond_lengths_ang": {"La": [2.38, 2.38, 2.88], "species Zr": [1.98]}, "height_over_the_clean_face's_outermost_heavy_atom_ang": -0.4, "doubt": "Its energy was slow to settle, as La₂O₃'s is without a hole too, and so is a little less sure.", "binding_energy_eV": {"r²SCAN": 532.29, "HSE06": 532.21, "PBEsol": 532.51}, "shifts": [{"from": "the substrate's own line", "eV": {"r²SCAN": 0.21, "HSE06": 0.21, "PBEsol": 0.18}, "initial-state_part_in_r²SCAN_eV": -0.03, "final-state_part_in_r²SCAN_eV": 0.24}], "in_r²SCAN": {"bader_charge_without_and_with_the_hole_e": [-1.28, -0.8], "correction_for_the_hole's_images_already_included_eV": 3.18}}], "agreement_of_the_functionals": {"shifts_whose_sign_they_agree_on": 8, "shifts_whose_sign_they_disagree_on": 0, "their_mean_span": "0.11 eV, or 5% of the shifts' mean size"}, "clean_face's_top_atoms'_binding_energies_in_r²SCAN_eV": ["O bonded to H and 2 La, 0.0 Å deep: 534.17", "O bonded to H and 3 La, 0.3 Å deep: 534.66", "O bonded to 4 La, 2.4 Å deep: 532.16", "O bonded to 6 La, 3.3 Å deep: 531.82", "O bonded to 5 La, 3.2 Å deep: 531.90"], "structure": {"about": "In Å, with z along the outward normal. The atoms with lines are numbered, and the rest of the species and the slab's nearest atoms follow.", "cell_ang": [[11.786, 0.0, 0.0], [-5.893, 10.207, 0.0], [0.0, 0.0, 26.0]], "atoms": ["Zr1 0.00 0.00 0.00", "O2 1.97 -0.78 0.19", "N3 0.14 2.20 0.42", "C4 1.42 2.60 0.97", "C5 0.14 -0.83 2.53", "O6 -0.42 -1.89 -1.28", "O7 0.85 0.60 -1.69", "C -0.48 -1.88 1.82", "C -1.75 -1.42 1.40", "C -1.90 -0.09 1.85", "C -0.73 0.27 2.55", "H -0.06 -2.86 1.64", "H -2.46 -1.98 0.81", "H -2.77 0.53 1.69", "H -0.54 1.22 3.02", "H 1.12 -0.86 3.00", "C -0.89 3.04 0.96", "H 1.49 2.46 2.07", "H 1.64 3.67 0.78", "H 2.23 2.01 0.52", "H -0.88 3.12 2.06", "H -0.82 4.08 0.59", "H -1.89 2.66 0.69", "H 2.16 -1.23 1.01", "H -0.33 -2.63 -0.68", "H 0.59 2.99 -1.16", "H 3.27 -0.14 -1.14", "H -2.36 3.10 -1.19", "H 3.00 -2.30 -0.79", "H 3.23 4.39 -0.54", "O -1.81 0.47 -1.18", "La 1.47 -1.32 -2.96", "La -0.70 1.69 -3.13", "H -2.64 0.72 -0.78", "H -4.62 -2.83 -0.50", "La -2.66 -1.32 -2.88", "O 0.81 3.37 -2.06", "O -0.66 -0.69 -3.84", "La 2.93 2.21 -2.85", "O 3.67 0.06 -2.01", "O 1.59 1.11 -4.48", "O -2.46 3.13 -2.14", "O 3.24 -2.76 -1.61", "O 3.42 4.49 -1.47", "O -4.53 -2.65 -1.44", "O 1.02 -3.53 -3.65", "H -4.74 -0.59 -1.12", "O -2.32 -3.46 -3.59"]}, "run_times": ["the ground state of a slab in VASP, in PBEsol and then r²SCAN and then HSE06, with its answer to a field (129 atoms): 5,471 s on 16 vCPUs (Intel Xeon).", "a core hole of a slab in VASP, in PBEsol and then r²SCAN and then HSE06, 7 runs (129 atoms): 2,232 to 3,473 s each on 16 vCPUs (AMD EPYC, Intel Xeon)."]}